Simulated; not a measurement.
{"formula": "Sb", "space_group": "R-3m", "property": "sound speeds, the Debye temperature, and rough estimates of the thermal conductivity", "method": {"name": "Christoffel's equation for sound, starting from the crystal as relaxed in PBEsol", "program": "dft", "run_in": "PBEsol", "by_quantity": ["Debye temperature, longitudinal speed of sound, transverse speed of sound: PBEsol, from the elastic constants"], "in_general": "The elastic constants, from strained cells in the ground state's own method, give the speeds and the Debye temperature. Cahill's model gives the conductivity of a glass, and Slack's formula a rough one for the crystal, with no scattering calculated and the anharmonicity guessed from Poisson's ratio. In our test on 51 measured crystals, with r²SCAN's elastic constants, Slack's was typically off by a factor of 2.6, either way. The ground state's own program gives the stresses. Our own scripts fit the elastic constants to them, and apply the published formulas."}, "structure": {"cell": {"a": 4.321, "c": 11.055}, "sites": [["Sb", "6c", 0, 0, 0.2359]], "relaxed_in": "PBEsol", "starting_structure": "a measured one from the Crystallography Open Database"}, "values": {"longitudinal_sound_speed_of_a_polycrystal_in_km/s": 3.58, "shear_sound_speed_of_a_polycrystal_in_km/s": 2.14, "Debye_mean_of_the_sound_speeds_in_km/s": 2.25, "highest_sound_speed_in_any_direction_in_km/s": 4.49, "lowest_sound_speed_in_any_direction_in_km/s": 1.59, "acoustic_impedance_of_a_polycrystal_in_MRayl": 24.3, "Debye_temperature_from_the_elastic_constants_in_K": 217, "least_lattice_thermal_conductivity_at_300_K_by_Cahill's_model_in_W/(m_K)": 0.44, "lattice_thermal_conductivity_at_300_K_by_Slack's_formula_in_W/(m_K)": null}, "notes_on_the_results": {"notes": ["Sound, from the elastic constants by the DFT code's PBEsol: in a polycrystal 3.58 km/s lengthwise and 2.14 in shear, from a bulk modulus of 45.3 GPa, a shear modulus of 31.2 GPa and a density of 6.79 g/cm³. Its acoustic impedance is 24.3 MRayl.", "The three waves' speeds in km/s are 3.94, 3.11 and 1.59 along a; 2.82, 2.51 and 2.51 along c. Over all directions they range from 1.59 to 4.49.", "Debye temperature: 217 K, from a mean speed of 2.25 km/s, which is over the single crystal's directions and weights the slowest waves most.", "Cahill's model gives 0.44 W/(m K) at 300 K for the conductivity that its lattice would have as a glass, which is roughly the least that it could have.", "In PBEsol it is a metal, whose electrons carry and scatter heat, so Slack's estimate is left out."]}, "run_times": {"this_calculation": ["PBEsol relaxation in a fixed cell for the elastic constants, 4 runs (2 atoms, 19×19×19 k-mesh): from 16 s to 37 s (both of those: 4 steps) on 16 vCPUs, summing to 1.8 min."]}}